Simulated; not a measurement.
{"formula": "ZnMn(SeO4)2", "space_group": "I-4m2", "property": "relaxed structure and formation energy", "method": {"name": "r²SCAN+U (U = 1.7 eV on Mn)", "program": "dft", "known_error": "On oxides and halides with a U in our tests, it missed measured formation enthalpies by 0.03 eV per atom and volumes by 1% on average. Its competing phases and elements may have used any of our builds. Put on one zero, their energies agreed within 0.13 meV per atom in nine of ten, but about one magnetic run in fifty ended in another state."}, "notes": ["A learned potential took the relaxation's first steps, and DFT finished it. No distortion of lower symmetry was looked for, except any that an order of spins or orbitals brings, so the crystal may be unstable against one.", "The hull is built from a list of measured and predicted phases of these elements, in the same method. Most of those were relaxed by a learned potential and then loosely by DFT, which in a few left the potential's cell as it was.", "The energies of the metals with a U, and of O₂, F₂ and Cl₂, each have a shift that is fitted to measured formation enthalpies.", "A label such as Se1 counts that element's sites, in the structure's order.", "The formation energy is relative to hcp Zn, Mn's fitted energy, trigonal Se and O₂'s fitted energy.", "Our list of phases has no other structure of this formula, so none was compared.", "Its gap is called direct or indirect in the zone of the magnetic cell, which is twice as large as the crystal's primitive cell and folds its bands.", "In our tests on oxides of divalent Mn or Ni, the gap in r²SCAN with a U was mostly too narrow, by up to 1.8 eV.", "r²SCAN+U can choose the wrong magnetic order, or give one to a crystal that really has none."], "caution": "Some of these results are doubtful; see the notes after them.", "structure": {"cell": {"a": 6.844, "c": 6.066}, "sites": [["Zn", "2a", 0, 0, 0], ["Mn", "2c", 0, 0.5, 0.25], ["Se", "2b", 0, 0, 0.5], ["Se", "2d", 0, 0.5, 0.75], ["O", "8i", 0.1837, 0, 0.6757], ["O", "8i", 0.314, 0, 0.077]], "relaxed_in": "r²SCAN+U (U = 1.7 eV on Mn)", "before_relaxation": {"source": "a calculated one from the Alexandria database", "space_group": "I-4m2", "cell": {"a": 7.049, "c": 6.084}, "sites": [["Zn", "2a", 0, 0, 0], ["Mn", "2c", 0, 0.5, 0.25], ["Se", "2b", 0, 0, 0.5], ["Se", "2d", 0, 0.5, 0.75], ["O", "8i", 0.1809, 0, 0.6799], ["O", "8i", 0.3172, 0, 0.0727]]}}, "values": {"formation_energy_eV_per_atom": -1.132, "energy_above_hull_meV_per_atom": 118, "band_gap_eV": 2.43, "gap_is_direct": false, "least_direct_gap_eV": 2.45, "density_g_per_cm3": 4.75, "volume_Å3_per_atom": 11.84, "magnetic_order": "antiferromagnetic", "kind_of_order_is_decided_in_this_method": true, "net_moment_μB_per_formula_unit": 0.0, "dimensions_of_bonding": 3, "is_polar": false, "nearest_neighbours_Å": {"Se–O": 1.65, "Zn–O": 2.2, "Mn–O": 2.21}, "neighbours": {"Zn": "8 O (4 at 2.20 and 4 at 2.33 Å) [distorted ZnO₈ triangular dodecahedron]", "Mn": "8 O (4 at 2.21 and 4 at 2.36 Å)", "Se1": "4 O at 1.65 Å [SeO₄ tetrahedron, angles 99 to 115°]", "Se2": "4 O at 1.65 Å [SeO₄ tetrahedron, angles 101 to 114°]", "O1": "1 Se at 1.65 Å, 1 Mn at 2.21 Å and 1 Zn at 2.33 Å", "O2": "1 Se at 1.65 Å, 1 Zn at 2.20 Å and 1 Mn at 2.36 Å"}, "shortest_distances_of_other_pairs_Å": {"Zn–Mn": 3.74}, "lowest_mixture_of_other_formulas": [{"formula": "ZnSeO4", "space_group": "Pnma", "share_of_atoms": 0.5, "formation_energy_eV_per_atom": -1.133, "structure_is_from": "the Materials Project"}, {"formula": "Mn(SeO3)2", "space_group": "P2_1/c", "share_of_atoms": 0.375, "formation_energy_eV_per_atom": -1.211, "structure_is_from": "the Materials Project"}, {"formula": "MnO2", "space_group": "P4_2/mnm", "share_of_atoms": 0.125, "formation_energy_eV_per_atom": -1.836, "structure_is_from": "the Materials Project"}], "energy_above_that_mixture_meV_per_atom": 118}, "notes_on_the_results": {"notes": ["In a separate calculation of its elastic constants at 0 K, a strain lowered the structure's energy, so it came out mechanically unstable. These values are for it undistorted.", "Through its 8 O, Zn shares edges with 4 Mn and 2 Se, and corners with 4 Se. Through its 8 O, Mn shares edges with 4 Zn and 2 Se, and corners with 4 Se. Through its 4 O, Se1 shares edges with 2 Zn, and corners with 4 Mn. Through its 4 O, Se2 shares edges with 2 Mn, and corners with 4 Zn.", "Occupations of the d shells' natural orbitals, out of 1 for each spin, with U = 1.7 eV on Mn: Mn, majority 1.00 × 3, 0.99, 0.98 and minority 0.06, 0.05 × 3, 0.02."]}, "run_times": {"relaxation_and_ground_state": ["The learned potential PET-OMat, first guess at the structure, which DFT may not use (12 atoms): 14 s on 4 vCPUs (AMD EPYC).", "r²SCAN+U single point, 7 runs (spin-polarised): from 9 s (12 atoms, 4×4×4 k-mesh, light settings) to 25 s (48 atoms, 16 k-points, light settings) on 4 vCPUs (AMD EPYC), summing to 1.9 min.", "r²SCAN+U single point (24 atoms, 128 k-points, spin-polarised): 20 s on 16 vCPUs (AMD EPYC).", "r²SCAN+U relaxation (12 atoms, 4×4×4 k-mesh, spin-polarised, 7 steps): 21 s on 4 vCPUs (AMD EPYC).", "r²SCAN+U single point with band energies, 2 runs (24 atoms, 128 k-points, spin-polarised): 23 s (bands at 15 k-points) and 33 s (bands at 56 k-points) on 16 vCPUs (AMD EPYC).", "Together these used 30 vCPU-minutes."]}}